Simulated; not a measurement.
{"formula": "Hf", "space_group": "P6_3/mmc", "property": "electric field gradients and quadrupole couplings", "method": {"name": "r²SCAN", "program": "dft", "known_error": "In our tests on 74 crystals, 83 quadrupole couplings of various elements lay typically 10% from the measured ones, and within 25% four times in five, though small ones can be far off."}, "notes": ["The gradients are for atoms at rest. Vzz is the tensor's principal value of largest size. A coupling is the size of eQVzz/h, for the isotope's tabulated quadrupole moment Q (Stone, IAEA, INDC(NDS)-0833, 2021). A site's number counts its element's sites in the structure's order.", "Spin–orbit coupling is left out, which can move the gradients at and beside Hf. In our tests it moved some heavy elements' by next to nothing, and Bi's in Bi₂Se₃ by over half.", "The remaining notes are on the crystal's structure and ground state.", "A crystal with this formula and space group has been made, but this one began from another, predicted structure, and needn't have the same arrangement of atoms."], "values": {"sites": {"Hf1": {"Vzz_1e21_V_per_m2": 9.17, "asymmetry": 0.0, "Vzz_axis": "along c", "isotope": "177Hf", "quadrupole_coupling_size_MHz": 747, "highest_NQR_line_MHz": 160}, "Hf2": {"Vzz_1e21_V_per_m2": 5.29, "asymmetry": 0.0, "Vzz_axis": "along c", "isotope": "177Hf", "quadrupole_coupling_size_MHz": 431, "highest_NQR_line_MHz": 92.4}}}, "structure": {"cell": {"a": 3.193, "c": 10.196}, "sites": [["Hf", "2a", 0, 0, 0], ["Hf", "2c", "1/3", "2/3", 0.25]], "relaxed_in": "r²SCAN", "starting_structure": "a calculated one from the Alexandria database"}, "ground_state": {"method": "r²SCAN", "program": "dft", "energy_above_hull_meV_per_atom": 55, "magnetic_order": "none"}, "notes_on_the_results": {"notes": ["The remaining notes are on the crystal's structure and ground state.", "Another structure of this formula, a measured one (COD 1539076) in space group P6_3/mmc too but with its atoms arranged differently, lies 55 meV per atom below the crystal."]}, "run_times": {"this_property": ["r²SCAN single point with electric field gradients (4 atoms, 13,475 k-points): 18 s on 16 vCPUs (AMD EPYC).", "r²SCAN single point with electric field gradients (4 atoms, 5,408 k-points): 25 s on 4 vCPUs (AMD EPYC).", "Together these used 6.5 vCPU-minutes."]}}